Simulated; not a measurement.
{"formula": "PrPd3S4", "space_group": "Pm-3n", "property": "electric field gradients and quadrupole couplings", "method": {"name": "r²SCAN", "program": "our DFT code", "known_error": "In our tests on 74 crystals, 83 quadrupole couplings of various elements lay typically 10% from the measured ones, and within 25% four times in five, though small ones can be far off."}, "notes": ["The gradients are for atoms at rest. Vzz is the tensor's principal value of largest size. A coupling is the size of eQVzz/h, for the isotope's tabulated quadrupole moment Q (Stone, IAEA, INDC(NDS)-0833, 2021).", "In our tests on five metals of lanthanides with 4f in the core, each relaxed in both codes, our DFT code's and VASP's gradients at atoms other than the lanthanide and Pt differed by up to a quarter, and small ones and their asymmetries by more.", "Any hyperfine field from the 4f moments of Pr is left out.", "The remaining notes are on the crystal's structure and ground state.", "Pr is calculated as trivalent, with its 4f electrons held in the core, so their moment and levels are left out. Its PAW file is pslibrary's, regenerated with an added f projector that was set by agreement with VASP."], "structure": {"cell": {"a": 6.753}, "sites": [["Pr", "2a", 0, 0, 0], ["Pd", "6c", 0.25, 0, 0.5], ["S", "8e", 0.25, 0.25, 0.25]], "relaxed_in": "r²SCAN", "starting_structure": "a calculated one from the Materials Project"}, "values": {"sites": {"Pr": {"Vzz_1e21_V_per_m2": 0.0}, "Pd": {"Vzz_1e21_V_per_m2": null}, "S": {"Vzz_1e21_V_per_m2": -12.3, "asymmetry": 0.0, "Vzz_axis": "along ⟨111⟩", "isotope": "33S", "quadrupole_coupling_size_MHz": 20.7, "highest_NQR_line_MHz": 10.3}}}, "ground_state": {"method": "r²SCAN", "program": "our DFT code", "energy_above_hull_meV_per_atom": 0, "magnetic_order_without_4f_moments": "none"}, "notes_on_the_results": {"notes": ["In 10²¹ V/m², Vzz comes out as −1.6 (asymmetry 0.00) at Pd. That isn't given as a value, since it's what is left of large parts that cancel, on which our codes have disagreed.", "Among the atoms of S, Vzz lies along 4 different directions.", "By Löwdin's projections, S's p orbital along the axis of Vzz holds 1.67 electrons, and the two across it 1.46 each on average. These counts move charge from anions to cations, so they compare only between sites with like neighbours, and to about 0.03 electron. In our tests such counts followed large changes of a gradient, but not always those of about 10%."]}, "run_times": {"this_property": ["Our DFT code, r²SCAN single point with electric field gradients (16 atoms, 686 k-points): 15 s on 16 vCPUs (AMD EPYC).", "Our DFT code, r²SCAN single point with electric field gradients (16 atoms, 500 k-points): 29 s on 4 vCPUs (AMD EPYC).", "Our DFT code, r²SCAN single point (16 atoms, 500 k-points): 34 s on 4 vCPUs (AMD EPYC).", "Together these used 8.2 vCPU-minutes."]}}